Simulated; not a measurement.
{"material": "amorphous As₄₅Ge₂₀Se₃₅", "nominal_atomic_percent": {"As": 45.0, "Ge": 20.0, "Se": 35.0}, "how_its_cells_were_made": "A learned potential (a NEP) cooled 6 melts of about 100 atoms (starting temperature 1200 K) at 0.7 K/ps, under 0.3 GPa, and another, PET-MAD, annealed them. VASP, in r²SCAN+rVV10 without spin, then relaxed each glass's atoms and volume at 0 K. The melts were cooled under a load, which was chosen to bring six trial glasses near their measured densities. So fast a quench leaves more disorder than a real glass has, and the composition may really crystallise or unmix.", "cell": "Number 4 of 6. One cell's values scatter about the glass's.", "atoms_in_the_cell": {"As": 46, "Ge": 20, "Se": 36}, "structure": {"method": "A learned potential's quench, last relaxed in r²SCAN+rVV10 by our DFT code.", "cubic_cell_side_angstrom": 14.059, "positions_angstrom": {"As": [[11.33, 11.23, 8.95], [12.91, 8.03, 8.33], [3.34, 2.15, 1.26], [3.95, 10.67, 13.66], [3.1, 2.3, 4.55], [4.53, 0.89, 6.05], [12.77, 0.64, 11.74], [12.7, 6.33, 6.55], [3.01, 11.03, 9.78], [12.55, 6.87, 0.14], [6.94, 1.15, 9.23], [1.36, 5.13, 2.96], [12.55, 2.47, 8.42], [10.73, 13.07, 2.55], [12.53, 0.15, 9.35], [11.12, 2.52, 11.92], [7.43, 4.74, 9.33], [10.75, 1.89, 0.8], [5.93, 6.63, 9.81], [1.66, 13.54, 4.12], [2.04, 9.12, 2.92], [4.64, 6.35, 7.69], [5.65, 3.18, 8.57], [3.22, 1.26, 8.11], [10.6, 8.9, 8.37], [5.6, 4.68, 13.37], [0.9, 7.17, 5.85], [9.81, 13.69, 0.27], [0.31, 7.39, 3.45], [4.05, 2.81, 13.07], [11.21, 1.4, 3.2], [3.74, 12.53, 1.32], [11.51, 12.78, 12.72], [5.93, 13.57, 0.78], [8.07, 9.72, 5.27], [13.65, 3.73, 4.14], [7.58, 1.5, 11.59], [5.88, 8.73, 2.92], [10.44, 2.95, 9.6], [0.12, 0.51, 5.81], [6.2, 2.77, 6.2], [1.09, 2.81, 5.93], [2.45, 5.71, 8.69], [0.3, 9.41, 6.79], [4.45, 4.29, 5.27], [10.07, 0.51, 9.35]], "Ge": [[7.82, 11.28, 3.32], [13.06, 4.03, 11.83], [1.75, 13.52, 7.36], [7.84, 9.36, 11.41], [10.09, 12.27, 7.07], [9.59, 5.52, 6.31], [13.18, 10.26, 3.44], [2.31, 9.25, 8.24], [4.28, 6.35, 11.89], [13.46, 11.58, 0.12], [7.63, 5.34, 3.75], [2.13, 9.08, 0.4], [5.97, 9.65, 0.64], [5.51, 0.89, 12.79], [9.23, 5.03, 0.55], [0.55, 5.56, 0.66], [10.07, 11.49, 11.09], [7.22, 3.98, 11.68], [4.82, 13.95, 9.37], [10.41, 9.31, 5.96]], "Se": [[8.14, 6.71, 1.86], [4.79, 11.78, 8.36], [2.24, 0.17, 0.37], [5.35, 1.24, 2.28], [0.52, 3.49, 13.56], [2.49, 6.75, 13.88], [9.98, 0.55, 6.93], [3.84, 7.53, 3.14], [5.48, 4.57, 3.1], [11.62, 11.32, 5.43], [8.5, 2.79, 0.96], [14.01, 12.44, 2.77], [8.56, 13.54, 3.59], [0.41, 9.65, 12.9], [9.41, 3.95, 4.4], [12.65, 6.35, 11.86], [11.49, 5.03, 1.32], [7.68, 11.73, 11.21], [10.16, 9.24, 11.94], [4.05, 13.57, 11.54], [5.43, 11.01, 3.68], [11.9, 10.12, 1.43], [8.14, 10.63, 1.03], [13.55, 1.8, 2.68], [7.13, 8.6, 9.24], [7.39, 6.52, 5.77], [3.23, 4.48, 10.6], [1.95, 7.66, 9.97], [6.65, 8.08, 13.02], [7.85, 11.49, 6.84], [0.06, 3.68, 9.69], [11.18, 7.32, 4.87], [9.14, 5.37, 12.26], [2.54, 11.95, 5.72], [4.17, 8.52, 6.89], [1.03, 12.4, 9.34]]}}, "density": {"method": "The volume that VASP's r²SCAN+rVV10 gave after the learned potential's quench.", "known_error": "It was about 4% under the measured density in 32 chalcogenide glasses and films.", "g_per_cm3": 4.63}, "thermal_conductivity": {"method": "Calculated by the harmonic theory of Allen and Feldman, in r²SCAN+rVV10 without spin, by our plane-wave PAW DFT code. That relaxed the cell's atoms again at its volume, to 0.003 eV/Å, and found its force constants by perturbation theory, at 300 eV and Γ. They were interpolated to 4×4×4 wavevectors, with the long-ranged forces of the Born charges. A mode's diffusivity sums its couplings to the others by the heat flux, and we gave that sum's delta function a Gaussian's standard deviation of 0.43 meV, which is four spacings of the lower half of the modes. The modes have Bose–Einstein statistics, and the structure is frozen at every temperature. Anharmonicity, the long free paths of sound waves, any electrons' heat and a film's interfaces are left out.", "known_error": "It usually reads low, and it failed its check on changes. For about 35 chalcogenide glasses and films at room temperature, it gave a median of about 0.75 of the measured value, and 0.6 to 1.15 for eight in ten. Most bulk selenides read about 0.7, as did Ge₂Sb₂Te₅, the best-measured film, while one laboratory's films and two Te-rich glasses mostly read high. It followed the changes among bulk Ge–Ga–Se glasses, but among like tellurides it did worse than assuming none. Other temperatures are unchecked, and many such glasses soften or crystallise below 600 K.", "at_300_k_w_per_m_k": 0.169, "along_x_y_and_z_at_300_k_w_per_m_k": [0.157, 0.181, 0.169], "by_temperature_w_per_m_k": {"100 K": 0.15, "150 K": 0.161, "200 K": 0.166, "250 K": 0.168, "300 K": 0.169, "400 K": 0.171, "500 K": 0.171, "600 K": 0.172}}, "dielectric_response": {"method": "Perturbation theory in r²SCAN+rVV10 by our DFT code, on one shifted k-point, with the ions' part from the harmonic modes at Γ. One soft mode can dominate that part in a cell.", "known_error": "These weren't checked against measurements, and defect levels in a quenched cell's gap can inflate them. In 99 chalcogenide cells the electronic constant was a median 6% above that of a method in VASP, and the static one 9%. In this cell, the program warned that the k-points may be too few for this response.", "electronic_dielectric_constant": 10.3, "static_dielectric_constant": 13.2, "mean_born_charges_e": {"As": 0.22, "Ge": 2.13, "Se": -1.47}}, "run_times": ["r²SCAN+rVV10 relaxation, perturbation theory with a field and Allen–Feldman sums in our DFT code (102 atoms): 721 s on 16 vCPUs (AMD EPYC)."]}